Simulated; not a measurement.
{"formula": "RuO3", "space_group": "P6_322", "property": "phonon-limited electrical resistivity", "method": {"name": "Harmonic phonons and their coupling to the electrons by linear response in r²SCAN, without spin–orbit coupling, and then the Boltzmann equation, whose result our own script scales to the converged plasma energy", "program": "dft", "known_error": "In our tests it gave 0.35 to 1.6 times the measured resistivities of 37 compounds, and typically 0.85 times."}, "notes": ["The mesh of phonons stands for a supercell 13 Å wide. The electrons' smearing of 0.4 eV, with which the phonons were calculated, can hide a weak charge-density wave. For the sums over the Fermi surface, the phonons and their coupling were interpolated onto a much denser mesh.", "The resistivity that is given without an axis is the inverse of the conductivity's mean over directions, the mean free path is a mean too, and the plasma energy a root mean square.", "In our tests on 20 superconductors, λ in r²SCAN was typically 1.5 times the value inferred from experiment."], "caution": "Some of these results are doubtful; see the notes after them.", "structure": {"cell": {"a": 4.721, "c": 4.34}, "sites": [["Ru", "2c", "1/3", "2/3", 0.25], ["O", "6g", 0.35, 0, 0]], "relaxed_in": "r²SCAN", "starting_structure": "a calculated one from the Alexandria database"}, "values": {"resistivity_300K_microohm_cm": 39, "resistivity_by_axis_300K_microohm_cm": {"a": 58, "c": 23}, "resistivity_rise_300K_percent_per_K": 0.51, "resistivity_77K_microohm_cm": 1.7, "resistivity_of_8nm_wire_along_best_of_three_axes_300K_microohm_cm": 38, "current_weighted_mean_free_path_300K_nm": 7.1, "drude_lifetime_300K_fs": 22, "electronic_thermal_conductivity_by_wiedemann_franz_300K_W_per_m_K": 19, "plasma_energy_eV": 2.4, "plasma_energy_by_axis_eV": {"a": 1.9, "c": 3.2}, "root_mean_square_fermi_speed_1e6_m_per_s": 0.27, "states_of_both_spins_at_fermi_level_per_eV_per_atom": 0.31, "electron_phonon_coupling_lambda": 0.26, "transport_electron_phonon_coupling": 0.26, "phonon_energy_below_which_half_of_the_transport_coupling_lies_meV": 49, "phonon_energy_below_which_half_of_the_resistivity_at_77K_lies_meV": 21}, "ground_state": {"method": "r²SCAN", "program": "dft", "energy_above_hull_meV_per_atom": 79, "magnetic_order": "none"}, "notes_on_the_results": {"notes": ["The density of states is averaged over much less than 0.1 eV, and a mean over that range differs from it.", "In μΩ cm, the resistivity is 1207 times the transport coupling, λ_tr, over the square of the plasma energy in eV, times 0.73 for how fully 300 K excites the phonons, and times 0.97 for the rest: the current favours the states that scatter least, and the bands change within kT of the Fermi level. The rise with temperature and the value at 77 K are by Ziman's formula, which at 77 K lay 10 to 80% above the full Boltzmann equation in our tests.", "The wire is a square one along c, the best of three directions at right angles, whose walls scatter every electron diffusely. Wires in other directions may differ: in our two tests on cubic metals, they gave up to 7% more in NiAl, and about twice as much in ReO₃.", "The mean free path isn't scaled to the converged plasma energy, and its convergence with the mesh for the Fermi surface wasn't checked. With an eighth of the points on the mesh for the Fermi surface, the resistivity comes out 2% higher, and changes by up to 2% along single directions, and the wire's differs by 1%. The full mesh's density of states is within 3% of the converged one. The phonons' own mesh wasn't refined. The phonons were calculated directly at none of the wavevectors that would double the primitive cell, so an instability there could be missed."]}, "run_times": {"this_property": ["r²SCAN single point (8 atoms, 150 k-points): 3 s on 4 vCPUs (AMD EPYC 9R45).", "r²SCAN single point (8 atoms, 1,452 k-points): 7 s on 16 vCPUs (Intel Xeon).", "r²SCAN relaxation (8 atoms, 576 k-points, 2 steps): 8 s on 4 vCPUs (Intel Xeon 6975P-C).", "r²SCAN DFPT electron–phonon coupling with its ground state, Boltzmann resistivity and Eliashberg equations (8 atoms, 9×9×9 k-mesh, 3×3×3 q-mesh, 20×20×20 fine k- and q-mesh): 7.2 min on 60 vCPUs (Intel Xeon).", "Together these used 7.2 vCPU-hours."]}}